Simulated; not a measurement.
{"formula": "Ca6N3H2I", "space_group": "P-3m1", "property": "orbital make-up of the electronic states", "method": {"name": "r²SCAN, with Löwdin's projections of the states", "program": "our DFT code", "known_error": "In our tests on 61 crystals, our DFT code and VASP agreed within 0.05 eV on a centre and 1 point on a share nine times in ten, but another choice of orbitals often changes a share by 10 to 60% of itself, and typically moves a centre by 0.1 eV, or by 0.3 for an early metal's d and 0.7 for a metal's p."}, "notes": ["Our DFT code projects the states on free atoms' orbitals, made orthogonal by Löwdin's method, and our own script averages over energy, so counts and shares are approximate.", "A shell's centre is the mean energy of the middle 80% of its filled states, over all its element's atoms, and its marks are the means around their 10% and 90% points. Its count includes its share of the bonds, so a formally empty shell has one too.", "What a shell has below the lowest energy that is counted, as in the 2s bands of N, O and F, is left out, so its count can be short.", "Energies are from the valence-band top, and states are counted down to −12 eV. A shell may have gaps between its marks, so its centre is a mean and needn't be a level. Weight in a distant band can pull a mark far out, and the centre too.", "The shares of the highest filled and the lowest empty state are means over any states that are degenerate with them. Those within 0.3 eV can differ, since a flatter band nearby can outweigh that state.", "The rest of the states lies in shells that aren't named, such as most elements' outer s, or in no orbital, as between the atoms. Most metals' empty p shells aren't projected on, so their neighbours' counts and shares take in part of that weight.", "The empty d shell of Ca is projected on for the shares, and not for the counts.", "The d shell of Ca is wide enough to take in part of the neighbours' states, so its weight in the filled states can be too high.", "These states are calculated without spin–orbit coupling, which would split I 5p.", "The remaining notes are on the crystal's structure and ground state.", "The gap in r²SCAN is typically 20 to 30% too narrow, by our tests.", "With spin–orbit coupling a gap in r²SCAN is usually too narrow, so it needn't be nearer the real one than the gap without."], "structure": {"cell": {"a": 3.656, "c": 18.872}, "sites": [["Ca", "2c", 0, 0, 0.2394], ["Ca", "2d", "1/3", "2/3", 0.0646], ["Ca", "2d", "1/3", "2/3", 0.6313], ["N", "1a", 0, 0, 0], ["N", "2d", "1/3", "2/3", 0.3041], ["H", "2d", "1/3", "2/3", 0.8479], ["I", "1b", 0, 0, 0.5]], "relaxed_in": "r²SCAN", "starting_structure": "a calculated one, made by putting other elements into a structure from the Materials Project or the Crystallography Open Database and relaxing it with the learned potential PET-OMat"}, "values": {"filled_shells": {"N 2p": {"electrons_per_atom": 4.9, "centre_eV": -0.56, "lower_mark_eV": -1.2, "upper_mark_eV": -0.2}, "H 1s": {"electrons_per_atom": 1.6, "centre_eV": -3.19, "lower_mark_eV": -3.9, "upper_mark_eV": -1.9}, "I 5p": {"electrons_per_atom": 5.7, "centre_eV": -3.03, "lower_mark_eV": -4.6, "upper_mark_eV": -1.0}}, "shares_within_0.3_eV_of_the_valence_band_top_percent": {"N 2p": 74, "Ca 3d": 21, "I 5p": 3, "the rest": 2}, "shares_within_0.3_eV_of_the_conduction_band_bottom_percent": {"Ca 3d": 63, "N 2p": 3, "the rest": 33}, "shares_of_the_highest_filled_state_percent": {"I 5p": 56, "N 2p": 35, "Ca 3d": 8, "the rest": 1}, "shares_of_the_lowest_empty_state_percent": {"Ca 3d": 60, "N 2p": 2, "the rest": 38}}, "ground_state": {"method": "r²SCAN", "program": "our DFT code", "energy_above_hull_meV_per_atom": 20, "magnetic_order": "none"}, "run_times": {"this_property": ["Our DFT code, r²SCAN single point with density of states, 2 runs (12 atoms, 192 k-points, 972-point k-mesh for the density of states): 14 to 15 s each on 16 vCPUs (Intel Xeon).", "Of these, the runs added for the analysis of the shells (methods run: r²SCAN) used 3.7 vCPU-minutes.", "Of these, the runs added for the analysis of the band edges (methods run: r²SCAN) used 4.0 vCPU-minutes.", "A calculation may also rest on runs that weren't added for it."]}}